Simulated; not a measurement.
{"property": "hyperfine couplings of a paramagnetic defect, as ESR and ENDOR would see them", "host": "β-Ga₂O₃", "formula": "Ga2O3", "defect": "Ge on a site of Ga next to a vacancy of Ga", "symbol": "Ge_Ga–v_Ga", "charge": -1, "spin_S": "1/2", "lies_on": "site 1 of Ga's 2 kinds (4 O at a mean 1.84 Å in the crystal) and site 1 of Ga's 2 kinds (4 O at a mean 1.84 Å in the crystal)", "method": "Every coupling is calculated by DFT, and not measured, in the plane-wave PAW program VASP 6.6.1 (a patched build), with the tensors as in Szász, Hornos, Marsman and Gali (Phys. Rev. B 88, 075202). Each is under its method's name: the screened hybrid HSE06; DD-PBE0, an unscreened hybrid with a share of 1/ε∞ = 0.265 of exact exchange (with ε∞ from r²SCAN in our DFT code); the meta-GGA r²SCAN; or the GGA PBEsol. With less exact exchange a trapped carrier tends to spread further. The cell has 170 sites, on r²SCAN's lattice from our DFT code, with the Γ point alone, a cutoff of 405 eV and the PAW files Ga_d_GW, Ge_d_GW and O. The starting structure and the spin came from an earlier search over sites, shapes and spins, in r²SCAN and HSE06 in our DFT code. HSE06 relaxed it at that spin, aiming at forces under 0.05 eV/Å. Each method was then made self-consistent at that one structure and spin, from HSE06's orbitals. The contact term includes VASP's perturbative term for the core's polarisation at O, which VASP finds with a GGA's potential in every method. It leaves out the frozen core's polarisation at Ga and Ge. The calculation is scalar-relativistic, with no spin–orbit coupling, and so has no g shift and no orbital term. It has no vibrations either. Nuclear spins, moments and abundances are from EasySpin's table, after Stone (IAEA INDC(NDS)-0658 and 0650).", "lab_check": "For nuclei other than transition-metal guests' own, the method passed its check against 73 measured couplings of 45 centres: HSE06's median error in a coupling's size was 7%, with 65 within 30%. DD-PBE0's was 7%, r²SCAN's 10% and PBEsol's 19%. HSE06's median error in 16 measured quadrupole couplings' sizes was 8%, and 58 of 71 centres had the point group of their source's model. Signs weren't checked, and many of the measured values were read from abstracts or from others' tables. Another 8 measured centres have no finished calculation.", "known_error": "In tests in HSE06 on a few centres, the largest coupling of the atom with the most spin changed by up to 7% in a cell twice as large (5 centres, in SiC, AlN, Si₃N₄ and HfO₂), by up to 3% with a higher cutoff and finer grids (9 centres), and by under 1% when relaxed further (10). In the first two of those tests, weaker couplings changed by up to 11% and 6%. All of those were at the Γ point. For five more centres in smaller cells of InGaZnO₄, In₂O₃ and ZnO, three of them at a mean-value point, the higher cutoff and finer grids changed none by over 4%. In narrower gaps the spin reaches further, and the errors are larger: for Se⁺ in Si, in PBEsol, 512 sites on a mesh changed the nearest Si's coupling by about 20%, and a weaker one by over a factor of two. Each PAW file was tested on a few small radicals or free ions, against all-electron X2C in PySCF in the same functional, with the coupling's operator by our own code. Each isotope below has VASP's error in a for the worst test with s-like spin, and for the worst with pure p or d spin, whose a comes from polarisation alone, where there was such a test. Those errors are percentages of the all-electron HSE06 value, and a positive one lies on the side away from zero. With p or d spin, much of r²SCAN's and PBEsol's difference from HSE06 in a is this error in the core's treatment, so b and the atoms' spins compare the functionals more fairly. The field gradients weren't tested in that way. Quadrupole couplings of B, Zn, Ga, Ge and In may be somewhat off. Searching 61 defects again, with three times the random moves, found a lower state at 7 of their 183 stable charges (4%).", "definitions": "Couplings are for H = S·A·I, with the state's whole spin S, and include the sign of the isotope's magnetic moment. The isotropic part a is the contact term. The axial part b is half of the dipolar principal value of largest size, so an axial tensor has a + 2b along its axis and a − b across it. At g = 2, 28.0 MHz splits a line by 1 mT. Vzz is the electric field gradient's principal value of largest size, and η is |Vxx − Vyy|/|Vzz|. In the methods other than HSE06, b and Vzz are from the principal values whose axes lie nearest to HSE06's. An atom's spin is the net spin, in electrons, of all the space that is nearer to it than to any other atom, so a vacancy's is shared among its neighbours. The parts by angular momentum are those within its PAW sphere, which misses much of a diffuse orbital and can take in some of a neighbour's. Places are in Å from the defect's middle. They and the axes are in the Cartesian frame of the primitive cell below. A small v is a vacancy.", "notes": ["In the search this charge was never the lowest, at any Fermi level in the gap, so it would be seen only out of equilibrium, as after light or irradiation."], "structure_in_HSE06": {"in_words": "One Ge lies between the sites, with 6 O at 1.84 to 1.95 Å. A 4-fold site of Ga is empty, 1.81 Å from the Ge. A 4-fold site of Ga is empty, 1.82 Å from the Ge. The two empty sites are 3.62 Å apart.", "atoms_as_element_x_y_z_spin": ["Ge 0.00 0.00 0.00 0.00", "O 0.32 -1.38 -1.32 0.01", "O 0.33 1.38 -1.33 0.01", "O -0.30 -1.39 1.30 0.00", "O -0.29 1.41 1.29 0.00", "O 1.73 0.00 0.64 0.00", "O -1.71 0.01 -0.66 0.00", "O 2.83 0.00 -2.57 0.86", "O -2.83 -0.01 2.58 0.00"]}, "spin_on_all_atoms_by_element": {"HSE06": {"Ga": -0.02, "Ge": 0.0, "O": 1.02}, "DD-PBE0": {"Ga": -0.01, "Ge": 0.0, "O": 1.02}, "r²SCAN": {"Ga": -0.02, "Ge": 0.0, "O": 1.02}, "PBEsol": {"Ga": -0.01, "Ge": 0.0, "O": 1.01}}, "isotopes": {"⁷³Ge": {"I": "9/2", "γ/2π_MHz/T": -1.49, "Q_barn": -0.19, "natural_abundance_percent": 7.73, "tests_on_radicals": {"with s-like spin": {"all_electron_a_in_HSE06_MHz": -209, "VASP's_error_percent": {"HSE06": -3, "r²SCAN": -4, "PBEsol": 0}}, "with pure p spin": {"all_electron_a_in_HSE06_MHz": -60.2, "VASP's_error_percent": {"HSE06": -12, "r²SCAN": -18, "PBEsol": 1}}, "VASP's_error_in_b_in_HSE06_percent": -1}}, "¹⁷O": {"I": "5/2", "γ/2π_MHz/T": -5.774, "Q_barn": -0.0256, "natural_abundance_percent": 0.038, "tests_on_radicals": {"with s-like spin": {"all_electron_a_in_HSE06_MHz": -275, "VASP's_error_percent": {"HSE06": 3, "r²SCAN": 15, "PBEsol": 6}}, "with pure p spin": {"all_electron_a_in_HSE06_MHz": -58.8, "VASP's_error_percent": {"HSE06": 5, "r²SCAN": 69, "PBEsol": 19}}, "VASP's_error_in_b_in_HSE06_percent": 2}}, "⁶⁹Ga": {"I": "3/2", "γ/2π_MHz/T": 10.248, "Q_barn": 0.171, "natural_abundance_percent": 60.108, "tests_on_radicals": {"with s-like spin": {"all_electron_a_in_HSE06_MHz": 1783, "VASP's_error_percent": {"HSE06": -1, "r²SCAN": -3, "PBEsol": 0}}, "with pure p spin": {"all_electron_a_in_HSE06_MHz": -310, "VASP's_error_percent": {"HSE06": 22, "r²SCAN": 31, "PBEsol": 5}}, "VASP's_error_in_b_in_HSE06_percent": -2}}}, "about_the_shells": "No symmetry was imposed on the runs. The approximate point group has those of the crystal's operations that keep the nearby atoms within 0.07 Å (0.2 Å in a flexible network, if its bonds match), and the main spins and their couplings within 15%, in HSE06 or on a mesh if one was run. Spins and tensors are averaged over it, since the supercell and its k-point often have less symmetry than the defect. Where they split like nuclei by more than that, the group found is too low. A shell is the nuclei of one element that lie about as far from the defect's middle and whose principal values match within about 5% of the largest, by symmetry or by chance. Its values are their mean, and its place, neighbours and axis are those of one of them. Only the defect's own atoms, those with the most spin and the most strongly coupled are given, and none that lies nearly as close to the defect's image in the next cell. The values are for one frozen structure, whose spin can be gathered on fewer atoms than ESR finds. A real centre that hops or tunnels between like distortions shows their average, and one on another of the host's sites may differ.", "approximate_point_group": "Cs", "shells": [{"nucleus": "⁷³Ge", "count": 1, "role": "the defect's own", "place_Å": "0.00 0.00 0.00", "from_the_nearest_atom_with_the_most_spin_Å": 3.82, "neighbours": "6 O at 1.84 to 1.95 Å", "spin_on_each_atom": {"HSE06": 0.0, "DD-PBE0": 0.0, "r²SCAN": -0.001, "PBEsol": -0.001}, "isotropic_a_MHz": {"HSE06": 0.24, "DD-PBE0": 0.22, "r²SCAN": 0.79, "PBEsol": 1.72}, "axial_b_MHz": {"HSE06": -0.05, "DD-PBE0": -0.05, "r²SCAN": -0.06, "PBEsol": -0.05}, "principal_values_in_HSE06_MHz": [0.31, 0.29, 0.14], "axis_of_b_in_HSE06": "0.75 0.00 -0.66", "quadrupole_coupling_eQVzz/h_MHz": {"HSE06": 42.1, "DD-PBE0": 42.3, "r²SCAN": 39.8, "PBEsol": 38.8}, "η_in_HSE06": 0.32}, {"nucleus": "¹⁷O", "count": 1, "role": "the one with the most spin in HSE06", "place_Å": "2.83 0.00 -2.57", "neighbours": "3 Ga at 2.01 to 2.07 Å", "spin_on_each_atom": {"HSE06": 0.859, "DD-PBE0": 0.867, "r²SCAN": 0.785, "PBEsol": 0.607}, "spin_in_its_sphere_in_HSE06": {"s": 0.013, "p": 0.693}, "isotropic_a_MHz": {"HSE06": -50.3, "DD-PBE0": -51.5, "r²SCAN": -96.1, "PBEsol": -23.7}, "core's_part_of_a_in_HSE06_MHz": 110, "axial_b_MHz": {"HSE06": -128, "DD-PBE0": -129, "r²SCAN": -118, "PBEsol": -89.5}, "principal_values_in_HSE06_MHz": [-306, 78.0, 77.5], "axis_of_b_in_HSE06": "0.71 0.00 -0.71", "quadrupole_coupling_eQVzz/h_MHz": {"HSE06": -14.0, "DD-PBE0": -14.2, "r²SCAN": -12.4, "PBEsol": -8.22}, "η_in_HSE06": 0.02}, {"nucleus": "⁶⁹Ga", "count": 2, "place_Å": "2.89 -1.56 -3.89", "from_the_nearest_atom_with_the_most_spin_Å": 2.05, "neighbours": "6 O at 1.91 to 2.05 Å", "spin_on_each_atom": {"HSE06": -0.005, "DD-PBE0": -0.005, "r²SCAN": -0.006, "PBEsol": -0.004}, "spin_in_its_sphere_in_HSE06": {"s": -0.005, "p": -0.005, "d": 0.003}, "isotropic_a_MHz": {"HSE06": -84.5, "DD-PBE0": -83.8, "r²SCAN": -89.2, "PBEsol": -72.6}, "axial_b_MHz": {"HSE06": 1.3, "DD-PBE0": 1.33, "r²SCAN": 0.92, "PBEsol": 0.8}, "principal_values_in_HSE06_MHz": [-86.1, -85.5, -81.9], "axis_of_b_in_HSE06": "-0.16 0.65 0.74", "quadrupole_coupling_eQVzz/h_MHz": {"HSE06": 11.7, "DD-PBE0": 11.8, "r²SCAN": 11.1, "PBEsol": 10.9}, "η_in_HSE06": 0.48}, {"nucleus": "⁶⁹Ga", "count": 1, "place_Å": "4.65 0.00 -1.72", "from_the_nearest_atom_with_the_most_spin_Å": 2.01, "neighbours": "6 O at 1.91 to 2.12 Å", "spin_on_each_atom": {"HSE06": -0.007, "DD-PBE0": -0.007, "r²SCAN": -0.007, "PBEsol": -0.005}, "spin_in_its_sphere_in_HSE06": {"s": -0.005, "p": -0.006, "d": 0.001}, "isotropic_a_MHz": {"HSE06": -79.2, "DD-PBE0": -78.5, "r²SCAN": -82.8, "PBEsol": -72.2}, "axial_b_MHz": {"HSE06": 0.72, "DD-PBE0": 0.73, "r²SCAN": 0.44, "PBEsol": 0.31}, "principal_values_in_HSE06_MHz": [-80.5, -79.4, -77.8], "axis_of_b_in_HSE06": "0.98 0.00 0.21", "quadrupole_coupling_eQVzz/h_MHz": {"HSE06": 11.5, "DD-PBE0": 11.5, "r²SCAN": 11.8, "PBEsol": 13.1}, "η_in_HSE06": 0.61}, {"nucleus": "¹⁷O", "count": 1, "place_Å": "3.20 0.02 -5.01", "from_the_nearest_atom_with_the_most_spin_Å": 2.47, "neighbours": "3 Ga at 1.84 to 1.96 Å", "spin_on_each_atom": {"HSE06": 0.045, "DD-PBE0": 0.044, "r²SCAN": 0.053, "PBEsol": 0.063}, "spin_in_its_sphere_in_HSE06": {"s": 0.002, "p": 0.041}, "isotropic_a_MHz": {"HSE06": -10.3, "DD-PBE0": -10.9, "r²SCAN": -9.35, "PBEsol": -2.63}, "core's_part_of_a_in_HSE06_MHz": 6.58, "axial_b_MHz": {"HSE06": -8.46, "DD-PBE0": -8.25, "r²SCAN": -9.81, "PBEsol": -10.7}, "principal_values_in_HSE06_MHz": [-27.2, -1.88, -1.81], "axis_of_b_in_HSE06": "-0.22 0.00 0.98", "quadrupole_coupling_eQVzz/h_MHz": {"HSE06": 5.79, "DD-PBE0": 5.78, "r²SCAN": 5.6, "PBEsol": 5.41}, "η_in_HSE06": 0.41}, {"nucleus": "¹⁷O", "count": 2, "place_Å": "4.79 -1.52 -3.20", "from_the_nearest_atom_with_the_most_spin_Å": 2.56, "neighbours": "4 Ga at 1.87 to 2.12 Å", "spin_on_each_atom": {"HSE06": 0.04, "DD-PBE0": 0.038, "r²SCAN": 0.046, "PBEsol": 0.046}, "spin_in_its_sphere_in_HSE06": {"s": 0.001, "p": 0.036}, "isotropic_a_MHz": {"HSE06": -7.0, "DD-PBE0": -7.3, "r²SCAN": -6.94, "PBEsol": -2.22}, "core's_part_of_a_in_HSE06_MHz": 5.93, "axial_b_MHz": {"HSE06": -7.49, "DD-PBE0": -7.3, "r²SCAN": -8.4, "PBEsol": -7.95}, "principal_values_in_HSE06_MHz": [-22.0, 0.6, 0.37], "axis_of_b_in_HSE06": "0.71 -0.70 -0.08", "quadrupole_coupling_eQVzz/h_MHz": {"HSE06": -2.3, "DD-PBE0": -2.29, "r²SCAN": -2.25, "PBEsol": -2.38}, "η_in_HSE06": 0.17}, {"nucleus": "⁶⁹Ga", "count": 1, "place_Å": "2.77 0.02 -6.80", "from_the_nearest_atom_with_the_most_spin_Å": 4.23, "neighbours": "4 O at 1.84 Å", "spin_on_each_atom": {"HSE06": 0.004, "DD-PBE0": 0.004, "r²SCAN": 0.004, "PBEsol": 0.003}, "spin_in_its_sphere_in_HSE06": {"s": 0.001, "p": 0.004, "d": 0.002}, "isotropic_a_MHz": {"HSE06": 5.96, "DD-PBE0": 6.92, "r²SCAN": -1.35, "PBEsol": -9.9}, "axial_b_MHz": {"HSE06": 3.24, "DD-PBE0": 3.17, "r²SCAN": 3.61, "PBEsol": 3.41}, "principal_values_in_HSE06_MHz": [12.4, 2.77, 2.66], "axis_of_b_in_HSE06": "0.36 0.00 0.93", "quadrupole_coupling_eQVzz/h_MHz": {"HSE06": 18.0, "DD-PBE0": 18.0, "r²SCAN": 17.7, "PBEsol": 17.5}, "η_in_HSE06": 0.82}, {"nucleus": "⁶⁹Ga", "count": 2, "place_Å": "6.14 -1.56 -4.50", "from_the_nearest_atom_with_the_most_spin_Å": 4.14, "neighbours": "4 O at 1.83 to 1.87 Å", "spin_on_each_atom": {"HSE06": 0.0, "DD-PBE0": 0.0, "r²SCAN": 0.0, "PBEsol": 0.0}, "spin_in_its_sphere_in_HSE06": {"d": 0.001}, "isotropic_a_MHz": {"HSE06": -5.52, "DD-PBE0": -5.04, "r²SCAN": -10.5, "PBEsol": -13.4}, "axial_b_MHz": {"HSE06": 0.73, "DD-PBE0": 0.7, "r²SCAN": 0.86, "PBEsol": 1.0}, "principal_values_in_HSE06_MHz": [-6.53, -5.98, -4.07], "axis_of_b_in_HSE06": "-0.70 -0.03 0.72", "quadrupole_coupling_eQVzz/h_MHz": {"HSE06": 16.2, "DD-PBE0": 16.2, "r²SCAN": 15.7, "PBEsol": 15.3}, "η_in_HSE06": 0.96}], "agreement_between_methods": {"about": "Each is against HSE06. The overlap is 1 − Σ|s − s′|/Σ(|s| + |s′|) over all atoms, and is 1 where their spins are the same. The counts and the mean are over the shells above that have a principal value of 5 MHz or more in HSE06, and the mean is of the changes' sizes, in the principal value whose axis lies nearest to that of HSE06's largest. DD-PBE0 has nearly HSE06's share of exact exchange in this host, so their agreement is little test.", "DD-PBE0": {"overlap_of_the_atoms'_spins": 0.99, "shells_with_the_same_sign_of_a": "7 of 7", "same_strongest_shell": true, "mean_change_in_the_largest_principal_value_percent": 3}, "r²SCAN": {"overlap_of_the_atoms'_spins": 0.93, "shells_with_the_same_sign_of_a": "6 of 7", "same_strongest_shell": true, "mean_change_in_the_largest_principal_value_percent": 24}, "PBEsol": {"overlap_of_the_atoms'_spins": 0.76, "shells_with_the_same_sign_of_a": "6 of 7", "same_strongest_shell": true, "mean_change_in_the_largest_principal_value_percent": 48}}, "host_crystal": {"space_group": "C2/m", "primitive_cell_Å": ["0.0000 3.0398 0.0000", "-1.3888 0.0000 5.6410", "6.1283 -1.5199 0.0022"], "supercell_matrix": [[-2, -2, -1], [-4, 1, 0], [1, -1, -2]], "nearest_image_Å": 12.6}, "run_times": ["a rough start in PBEsol or PBEsol+U, an HSE06 relaxation, and the couplings in HSE06 and then in the three other methods, in VASP (169 atoms): 6,387 s on 32 vCPUs (Intel Xeon)."]}